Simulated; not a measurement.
{"formula": "Sr5InAl5", "space_group": "P-6m2", "property": "relaxed structure and formation energy", "method": {"name": "r²SCAN", "program": "dft", "known_error": "On alloys and other crystals with few anions or none in our tests, it missed measured formation enthalpies by 0.05 eV per atom and volumes by 1.5% on average. Its competing phases and elements may have used one too. Put on one zero, their energies agreed within 0.13 meV per atom in nine of ten, but about one magnetic run in fifty ended in another state."}, "notes": ["A learned potential took the relaxation's first steps, and DFT finished it. No distortion of lower symmetry was looked for, except any that an order of spins or orbitals brings, so the crystal may be unstable against one.", "The hull is built from a list of measured and predicted phases of these elements, in the same method. Most of those were relaxed by a learned potential and then loosely by DFT, which in a few left the potential's cell as it was.", "The states at the Fermi level are averaged over about 0.1 eV.", "A label such as Sr1 counts that element's sites, in the structure's order.", "Our list of phases has no other structure of this formula, so none was compared."], "values": {"formation_energy_eV_per_atom": -0.344, "energy_above_hull_meV_per_atom": 0, "cohesive_energy_eV_per_atom": 3.01, "band_gap_eV": 0.0, "states_at_fermi_level_per_eV_per_atom": 0.58, "unenhanced_sommerfeld_coefficient_mJ_per_K2_per_mol_of_atoms": 1.37, "density_g_per_cm3": 3.55, "volume_Å3_per_atom": 29.27, "magnetic_order": "none", "dimensions_of_bonding": 3, "is_polar": false, "nearest_neighbours_Å": {"Al–Al": 2.72, "Sr–Al": 3.34, "Sr–In": 3.39}, "neighbours": {"Sr1": "2 Al at 3.34 Å, 3 In at 3.39 Å and 6 Sr at 3.99 Å", "Sr2": "9 Al (3 at 3.39 and 6 at 3.47 Å), 1 In at 3.55 Å and 4 Sr (3 at 3.68 and 1 at 3.71 Å)", "Sr3": "6 Al (3 at 3.60 and 3 at 3.68 Å), 7 Sr (3 at 3.68, 3 at 3.99 and 1 at 4.21 Å) and 3 In at 3.99 Å", "In": "11 Sr (3 at 3.39, 2 at 3.55 and 6 at 3.99 Å)", "Al1": "3 Al at 2.72 Å and 7 Sr (1 at 3.34, 3 at 3.39 and 3 at 3.60 Å)", "Al2": "6 Al (2 at 2.72, 2 at 2.82 and 2 at 3.04 Å) and 6 Sr (4 at 3.47 and 2 at 3.68 Å) [icosahedron]"}, "lowest_mixture_of_other_formulas": [{"formula": "Sr7Al10", "space_group": "R-3m", "share_of_atoms": 0.773, "formation_energy_eV_per_atom": -0.29, "structure_is_by_analogy": true}, {"formula": "Sr3In2", "space_group": "C2/c", "share_of_atoms": 0.227, "formation_energy_eV_per_atom": -0.484, "structure_is_by_analogy": true}], "energy_above_that_mixture_meV_per_atom": -9}, "structure": {"cell": {"a": 5.864, "c": 10.813}, "sites": [["Sr", "1a", 0, 0, 0], ["Sr", "2h", "1/3", "2/3", 0.3283], ["Sr", "2i", "2/3", "1/3", 0.1945], ["In", "1c", "1/3", "2/3", 0], ["Al", "2g", 0, 0, 0.3085], ["Al", "3k", 0.827, 0.173, 0.5]], "relaxed_in": "r²SCAN", "before_relaxation": {"source": "a calculated one, made by putting other elements into a structure from the Materials Project or the Crystallography Open Database and relaxing it with the learned potential PET-OMat", "space_group": "P-6m2", "cell": {"a": 5.911, "c": 10.755}, "sites": [["Sr", "1a", 0, 0, 0], ["Sr", "2h", "1/3", "2/3", 0.3309], ["Sr", "2i", "2/3", "1/3", 0.2004], ["In", "1c", "1/3", "2/3", 0], ["Al", "2g", 0, 0, 0.3101], ["Al", "3k", 0.8251, 0.1749, 0.5]]}}, "notes_on_the_results": {"notes": ["The formation energy is relative to fcc Sr (ferromagnetic in r²SCAN, unlike the real metal; the moments lower it by about 8 meV per atom), tetragonal In and fcc Al.", "The relaxed crystal is itself among the listed phases, one from OQMD.", "No lower state came from starting with parallel or opposed spins."]}, "run_times": {"relaxation_and_ground_state": ["r²SCAN single point, 5 runs (11 atoms): from 13 s (144 k-points, light settings) to 46 s (144 k-points, spin-polarised, light settings) on 4 vCPUs (AMD EPYC), summing to 2.3 min.", "r²SCAN single point, 3 runs (22 atoms, 72 k-points, spin-polarised, light settings): 16 to 30 s each on 16 vCPUs (AMD EPYC), summing to 69 s.", "r²SCAN relaxation (11 atoms, 196 k-points, 3 steps): 11 s on 16 vCPUs (AMD EPYC).", "r²SCAN single point with band energies (11 atoms, 196 k-points, bands at 84 k-points): 14 s on 16 vCPUs (AMD EPYC).", "Together these used 34 vCPU-minutes."]}}